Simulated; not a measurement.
{"formula": "HfZr", "space_group": "P-6m2", "property": "orbital make-up of the electronic states", "method": {"name": "r²SCAN, with Löwdin's projections of the states", "program": "our DFT code", "known_error": "In our tests on 61 crystals, our DFT code and VASP agreed within 0.05 eV on a centre and 1 point on a share nine times in ten, but another choice of orbitals often changes a share by 10 to 60% of itself, and typically moves a centre by 0.1 eV, or by 0.3 for an early metal's d and 0.7 for a metal's p."}, "notes": ["Our DFT code projects the states on free atoms' orbitals, made orthogonal by Löwdin's method, and our own script averages over energy, so counts and shares are approximate.", "A shell's centre is the mean energy of the middle 80% of its filled states, over all its element's atoms, and its marks are the means around their 10% and 90% points. Its count includes its share of the bonds, so a formally empty shell has one too.", "Energies are from the Fermi level, and states are counted down to −17 eV. A shell may have gaps between its marks, so its centre is a mean and needn't be a level. Weight in a distant band can pull a mark far out, and the centre too.", "Densities of states are of both spins, and are converged to about 5%, except beside narrow peaks and in dips. Those at the Fermi level are averaged over about 0.1 eV, so beside a steep edge they take in its tail.", "The rest of the states lies in shells that aren't named, such as most elements' outer s, or in no orbital, as between the atoms. Most metals' empty p shells aren't projected on, so their neighbours' counts and shares take in part of that weight.", "These states are calculated without spin–orbit coupling, which would split Hf 5d."], "structure": {"cell": {"a": 3.22, "c": 5.104}, "sites": [["Hf", "1a", 0, 0, 0], ["Zr", "1d", "1/3", "2/3", 0.5]], "relaxed_in": "r²SCAN", "starting_structure": "a calculated one from the Materials Project"}, "values": {"filled_shells": {"Hf 5d": {"electrons_per_atom": 3.0, "centre_eV": -1.67, "lower_mark_eV": -3.2, "upper_mark_eV": -0.5}, "Zr 4d": {"electrons_per_atom": 3.1, "centre_eV": -1.64, "lower_mark_eV": -3.2, "upper_mark_eV": -0.5}}, "states_at_the_fermi_level_per_eV_per_atom": 0.68, "mean_states_per_eV_per_atom_in_ranges_from_the_fermi_level": {"−1.5 to 0 eV": 1.09, "−0.3 to 0 eV": 0.62, "0 to 0.3 eV": 1.07, "0 to 1.5 eV": 1.48}, "shares_at_the_fermi_level_percent": {"Zr 4d": 51, "Hf 5d": 37, "the rest": 12}, "states_at_the_fermi_level_per_eV_per_atom_of_its_element": {"Hf 5d": 0.5, "Zr 4d": 0.7}}, "ground_state": {"method": "r²SCAN", "program": "our DFT code", "energy_above_hull_meV_per_atom": 31, "magnetic_order": "none"}, "notes_on_the_results": {"notes": ["Within 1.5 eV of the Fermi level the density of states, per eV and atom and averaged over about 0.1 eV, is highest (1.71) at +1.05 eV. Within 1.5 eV of the Fermi level it is lowest (0.54) at −0.40 eV."]}, "run_times": {"this_property": ["Our DFT code, r²SCAN single point with density of states (2 atoms, 1,183 k-points, 6,877-point k-mesh for the density of states): 30 s on 4 vCPUs (Intel Xeon)."]}}